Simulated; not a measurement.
{"formula": "C16H12Br2N2", "space_group": "Cc", "property": "electric field gradients and quadrupole couplings", "method": {"name": "r²SCAN+rVV10", "program": "dft", "known_error": "In our tests on 74 crystals, 83 quadrupole couplings of various elements lay typically 10% from the measured ones, and within 25% four times in five, though small ones can be far off."}, "notes": ["The gradients are for atoms at rest. Vzz is the tensor's principal value of largest size. A coupling is the size of eQVzz/h, for the isotope's tabulated quadrupole moment Q (Stone, IAEA, INDC(NDS)-0833, 2021). A site's number counts its element's sites in the structure's order.", "Our tests had no ²H, and no ¹⁴N in a molecule. Where water or a CH₃, NH₃ or NH₄ group turns, a measured coupling is an average, and can be far smaller."], "caution": "Some of these results are doubtful; see the notes after them.", "values": {"sites": {"C1": {"Vzz_1e21_V_per_m2": 3.0, "asymmetry": 0.41}, "C2": {"Vzz_1e21_V_per_m2": 2.73, "asymmetry": 0.28}, "C3": {"Vzz_1e21_V_per_m2": 3.33, "asymmetry": 0.18}, "C4": {"Vzz_1e21_V_per_m2": 3.08, "asymmetry": 0.2}, "C5": {"Vzz_1e21_V_per_m2": 2.01, "asymmetry": 0.2}, "C6": {"Vzz_1e21_V_per_m2": 1.81, "asymmetry": 0.66}, "C7": {"Vzz_1e21_V_per_m2": 2.66, "asymmetry": 0.18}, "C8": {"Vzz_1e21_V_per_m2": 1.6, "asymmetry": 0.44}, "C9": {"Vzz_1e21_V_per_m2": 2.85, "asymmetry": 0.22}, "C10": {"Vzz_1e21_V_per_m2": -3.24, "asymmetry": 0.69}, "C11": {"Vzz_1e21_V_per_m2": 2.2, "asymmetry": 0.12}, "C12": {"Vzz_1e21_V_per_m2": -2.56, "asymmetry": 0.85}, "C13": {"Vzz_1e21_V_per_m2": -1.21, "asymmetry": 0.87}, "C14": {"Vzz_1e21_V_per_m2": 2.33, "asymmetry": 0.4}, "C15": {"Vzz_1e21_V_per_m2": 2.65, "asymmetry": 0.18}, "C16": {"Vzz_1e21_V_per_m2": -3.35, "asymmetry": 0.64}, "H1": {"Vzz_1e21_V_per_m2": 3.39, "asymmetry": 0.21, "isotope": "2H", "quadrupole_coupling_size_MHz": 0.234, "highest_NQR_line_MHz": 0.188}, "H2": {"Vzz_1e21_V_per_m2": 2.8, "asymmetry": 0.08, "isotope": "2H", "quadrupole_coupling_size_MHz": 0.194, "highest_NQR_line_MHz": 0.149}, "H3": {"Vzz_1e21_V_per_m2": 2.8, "asymmetry": 0.07, "isotope": "2H", "quadrupole_coupling_size_MHz": 0.194, "highest_NQR_line_MHz": 0.149}, "H4": {"Vzz_1e21_V_per_m2": 2.87, "asymmetry": 0.07, "isotope": "2H", "quadrupole_coupling_size_MHz": 0.198, "highest_NQR_line_MHz": 0.152}, "H5": {"Vzz_1e21_V_per_m2": 2.92, "asymmetry": 0.07, "isotope": "2H", "quadrupole_coupling_size_MHz": 0.202, "highest_NQR_line_MHz": 0.155}, "H6": {"Vzz_1e21_V_per_m2": 2.86, "asymmetry": 0.06, "isotope": "2H", "quadrupole_coupling_size_MHz": 0.198, "highest_NQR_line_MHz": 0.151}, "H7": {"Vzz_1e21_V_per_m2": 2.91, "asymmetry": 0.1, "isotope": "2H", "quadrupole_coupling_size_MHz": 0.201, "highest_NQR_line_MHz": 0.156}, "H8": {"Vzz_1e21_V_per_m2": 2.88, "asymmetry": 0.07, "isotope": "2H", "quadrupole_coupling_size_MHz": 0.199, "highest_NQR_line_MHz": 0.152}, "H9": {"Vzz_1e21_V_per_m2": 2.65, "asymmetry": 0.07, "isotope": "2H", "quadrupole_coupling_size_MHz": 0.183, "highest_NQR_line_MHz": 0.14}, "H10": {"Vzz_1e21_V_per_m2": 2.86, "asymmetry": 0.08, "isotope": "2H", "quadrupole_coupling_size_MHz": 0.198, "highest_NQR_line_MHz": 0.153}, "H11": {"Vzz_1e21_V_per_m2": 2.76, "asymmetry": 0.07, "isotope": "2H", "quadrupole_coupling_size_MHz": 0.191, "highest_NQR_line_MHz": 0.146}, "H12": {"Vzz_1e21_V_per_m2": 2.71, "asymmetry": 0.06, "isotope": "2H", "quadrupole_coupling_size_MHz": 0.187, "highest_NQR_line_MHz": 0.143}, "N1": {"Vzz_1e21_V_per_m2": -9.25, "asymmetry": 0.22, "isotope": "14N", "quadrupole_coupling_size_MHz": 4.57, "highest_NQR_line_MHz": 3.67}, "N2": {"Vzz_1e21_V_per_m2": -9.91, "asymmetry": 0.23, "isotope": "14N", "quadrupole_coupling_size_MHz": 4.9, "highest_NQR_line_MHz": 3.95}, "Br1": {"Vzz_1e21_V_per_m2": 74.8, "asymmetry": 0.12, "Vzz_axis": "towards a neighbouring C", "isotope": "79Br", "quadrupole_coupling_size_MHz": 558, "highest_NQR_line_MHz": 280}, "Br2": {"Vzz_1e21_V_per_m2": 75.4, "asymmetry": 0.14, "Vzz_axis": "towards a neighbouring C", "isotope": "79Br", "quadrupole_coupling_size_MHz": 563, "highest_NQR_line_MHz": 282}}}, "structure": {"cell": {"a": 11.433, "b": 20.116, "c": 6.78, "beta": 117.42}, "sites": [["C", "4a", 0, 0.0088, 0], ["C", "4a", 0.0145, 0.0784, 0.9877], ["C", "4a", 0.1408, 0.102, 0.0619], ["C", "4a", 0.188, 0.2881, 0.2399], ["C", "4a", 0.2008, 0.335, 0.3991], ["C", "4a", 0.2195, 0.0116, 0.6208], ["C", "4a", 0.2474, 0.0578, 0.1309], ["C", "4a", 0.2783, 0.2851, 0.1565], ["C", "4a", 0.307, 0.3788, 0.4761], ["C", "4a", 0.3262, 0.0557, 0.6717], ["C", "4a", 0.3771, 0.081, 0.2016], ["C", "4a", 0.3843, 0.3301, 0.2291], ["C", "4a", 0.4001, 0.3765, 0.3981], ["C", "4a", 0.4516, 0.0334, 0.7326], ["C", "4a", 0.4557, 0.2838, 0.9672], ["C", "4a", 0.4753, 0.0354, 0.2504], ["H", "4a", 0.0243, 0.1288, 0.6539], ["H", "4a", 0.0312, 0.4321, 0.2661], ["H", "4a", 0.0282, 0.2036, 0.4114], ["H", "4a", 0.1049, 0.2541, 0.1761], ["H", "4a", 0.1307, 0.337, 0.4652], ["H", "4a", 0.1595, 0.1548, 0.0638], ["H", "4a", 0.2636, 0.2498, 0.0264], ["H", "4a", 0.3202, 0.4148, 0.6041], ["H", "4a", 0.358, 0.2851, 0.8222], ["H", "4a", 0.3963, 0.1339, 0.2138], ["H", "4a", 0.4021, 0.4889, 0.9524], ["H", "4a", 0.4742, 0.233, 0.0322], ["N", "4a", 0.0965, 0.0347, 0.5625], ["N", "4a", 0.4682, 0.3305, 0.1365], ["Br", "4a", 0.1498, 0.4345, 0.8449], ["Br", "4a", 0.2957, 0.1484, 0.6459]], "relaxed_in": "r²SCAN+rVV10", "starting_structure": "a measured one from the Crystallography Open Database"}, "ground_state": {"method": "r²SCAN+rVV10", "program": "dft", "energy_above_hull_meV_per_atom": 282, "magnetic_order": "none"}, "notes_on_the_results": {"notes": ["By Löwdin's projections, Br1's p orbital along the axis of Vzz holds 1.20 electrons, and the two across it 1.94 each on average; Br2's p orbital along the axis of Vzz holds 1.19 electrons, and the two across it 1.93 each on average. These counts move charge from anions to cations, so they compare only between sites with like neighbours, and to about 0.03 electron. In our tests such counts followed large changes of a gradient, but not always those of about 10%.", "Where the asymmetry is near 1, Vzz's sign and axis say little.", "The remaining notes are on the crystal's structure and ground state.", "In our tests on crystals of molecules, so narrow a gap in r²SCAN+rVV10 was typically 25 to 40% narrower than HSE06's, which may itself be too narrow."]}, "run_times": {"this_property": ["r²SCAN+rVV10 single point with electric field gradients (64 atoms, 63 k-points): 84 s on 16 vCPUs (Intel Xeon).", "r²SCAN+rVV10 single point (64 atoms, 63 k-points): 84 s on 16 vCPUs (Intel Xeon).", "Together these used 45 vCPU-minutes."]}}